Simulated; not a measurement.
{"formula": "GdOs2CP", "space_group": "Cmcm", "property": "Raman spectrum", "method": {"name": "harmonic modes at Γ, from force constants by displacements in r²SCAN", "program": "The DFT code, with our own scripts for the modes and their symmetries", "known_error": "In our tests on 8 metals, half of 23 measured Raman lines were met within 2.1%, but three were 13 to 15% off."}, "notes": ["Only a few kinds of bond are examined in naming a mode's motion, so it may also stretch others.", "The lines' areas aren't calculated.", "Scattering by magnons is left out.", "The k-points can move a metal's low modes far: in our tests a denser mesh raised one by half in one metal, and made a large imaginary one real in another.", "The values leave out spin–orbit coupling.", "The remaining notes are on the crystal's structure and ground state.", "r²SCAN can choose the wrong magnetic order in a metal."], "caution": "Some of these results are doubtful; see the notes after them.", "values": {"lines_allowed_by_symmetry": 12, "strongest_line_cm-1": null, "strongest_line_percent_of_area": null, "strongest_line_efficiency_1e-9_per_cm_per_sr": null, "total_efficiency_1e-9_per_cm_per_sr": null, "lines": [{"frequency_cm-1": 82, "symmetry": "B3g", "kinetic_energy_and_motion": "Os 97%; turns Os₂C groups"}, {"frequency_cm-1": 112, "symmetry": "Ag", "kinetic_energy_and_motion": "Gd 96%"}, {"frequency_cm-1": 112, "symmetry": "B1g", "kinetic_energy_and_motion": "Gd 99%"}, {"frequency_cm-1": 133, "symmetry": "B2g", "kinetic_energy_and_motion": "Os 100%; turns Os₂C groups"}, {"frequency_cm-1": 139, "symmetry": "B3g", "kinetic_energy_and_motion": "Gd 95%"}, {"frequency_cm-1": 147, "symmetry": "B1g", "kinetic_energy_and_motion": "Os 94%; turns Os₂C groups"}, {"frequency_cm-1": 171, "symmetry": "Ag", "kinetic_energy_and_motion": "Os 96%; turns Os₂C groups"}, {"frequency_cm-1": 220, "symmetry": "Ag", "kinetic_energy_and_motion": "Os 97%; stretches Os–C symmetrically"}, {"frequency_cm-1": 227, "symmetry": "B3g", "kinetic_energy_and_motion": "Os 95%; stretches Os–C symmetrically"}, {"frequency_cm-1": 287, "symmetry": "Ag", "kinetic_energy_and_motion": "P 94%; stretches Os–P"}, {"frequency_cm-1": 336, "symmetry": "B1g", "kinetic_energy_and_motion": "P 95%; stretches Os–P"}, {"frequency_cm-1": 392, "symmetry": "B3g", "kinetic_energy_and_motion": "P 96%; stretches Os–P"}], "optical_modes_by_where_symmetry_allows_them": {"Raman": "4Ag + 3B1g + B2g + 4B3g", "infrared": "5B1u + 5B2u + 3B3u", "neither Raman nor infrared": "2Au"}}, "structure": {"cell": {"a": 3.844, "b": 11.034, "c": 7.037}, "sites": [["Gd", "4c", 0, 0.4552, 0.25], ["Os", "8f", 0, 0.1667, 0.0532], ["C", "4a", 0, 0, 0], ["P", "4c", 0, 0.7303, 0.25]], "relaxed_in": "r²SCAN", "starting_structure": "a calculated one from the Open Quantum Materials Database"}, "ground_state": {"method": "r²SCAN", "program": "dft", "energy_above_hull_meV_per_atom": 152, "magnetic_order": "antiferromagnetic"}, "notes_on_the_results": {"notes": ["In r²SCAN the crystal has no gap, so any laser would be in resonance.", "A separate calculation of its harmonic spectrum, by frozen waves, found no imaginary mode at its own wavevectors."]}, "run_times": {"this_property": ["r²SCAN finite-difference Γ-point phonons with their ground state (10 atoms, 600 k-points, spin-polarised): 27 min on 16 vCPUs (Intel Xeon)."]}}